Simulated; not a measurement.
{"formula": "Sr6ZnTc2O12", "space_group": "C2/m", "property": "electric field gradients and quadrupole couplings", "method": {"name": "r²SCAN", "program": "dft", "known_error": "In our tests on 74 crystals, none a known magnet or with a U, 83 quadrupole couplings lay typically 10% from the measured ones, but small ones can be far off, and in four salts with nearly degenerate d orbitals Fe's Mössbauer splittings were mostly 1.6 to 3 times too large."}, "notes": ["The gradients are for atoms at rest. Vzz is the tensor's principal value of largest size. A coupling is the size of eQVzz/h, for the isotope's tabulated quadrupole moment Q (Stone, IAEA, INDC(NDS)-0833, 2021). A site's number counts its element's sites in the structure's order.", "The remaining notes are on the crystal's structure and ground state.", "r²SCAN can choose the wrong magnetic order, or give one to a crystal that really has none."], "caution": "Some of these results are doubtful; see the notes after them.", "structure": {"cell": {"a": 16.614, "b": 5.532, "c": 6.925, "beta": 113.55}, "sites": [["Sr", "4i", 0.1109, 0, 0.7069], ["Sr", "4i", 0.2071, 0, 0.2951], ["Sr", "4i", 0.4514, 0, 0.7116], ["Zn", "2a", 0, 0, 0], ["Tc", "4i", 0.3325, 0, 0.0013], ["O", "4e", 0.25, 0.25, 0], ["O", "4i", 0.0561, 0, 0.3322], ["O", "4i", 0.2798, 0, 0.6822], ["O", "4i", 0.3855, 0, 0.3175], ["O", "8j", 0.0877, 0.2596, 0.0007]], "relaxed_in": "r²SCAN", "starting_structure": "a guess, made by putting other elements into another crystal's structure, and relaxing or resizing it with learned potentials"}, "values": {"sites": {"Sr1": {"Vzz_1e21_V_per_m2": -6.59, "asymmetry": 0.21, "isotope": "87Sr", "quadrupole_coupling_size_MHz": 48.6, "highest_NQR_line_MHz": 8.08}, "Sr2": {"Vzz_1e21_V_per_m2": -3.72, "asymmetry": 0.47, "isotope": "87Sr", "quadrupole_coupling_size_MHz": 27.4, "highest_NQR_line_MHz": 4.49}, "Sr3": {"Vzz_1e21_V_per_m2": 2.81, "asymmetry": 0.56, "isotope": "87Sr", "quadrupole_coupling_size_MHz": 20.7, "highest_NQR_line_MHz": 3.36}, "Zn": {"Vzz_1e21_V_per_m2": -3.34, "asymmetry": 0.08, "Vzz_axis": "towards a neighbouring O", "isotope": "67Zn", "quadrupole_coupling_size_MHz": 9.86, "highest_NQR_line_MHz": 2.95}, "Tc": {"Vzz_1e21_V_per_m2": -3.3, "asymmetry": 1.0, "isotope": "99Tc", "quadrupole_coupling_size_MHz": 10.3, "highest_NQR_line_MHz": 1.57}, "O1": {"Vzz_1e21_V_per_m2": 5.03, "asymmetry": 0.47, "isotope": "17O", "quadrupole_coupling_size_MHz": 3.11, "highest_NQR_line_MHz": 0.898}, "O2": {"Vzz_1e21_V_per_m2": -1.01, "asymmetry": 0.71, "isotope": "17O", "quadrupole_coupling_size_MHz": 0.623, "highest_NQR_line_MHz": 0.173}, "O3": {"Vzz_1e21_V_per_m2": 3.85, "asymmetry": 0.41, "isotope": "17O", "quadrupole_coupling_size_MHz": 2.38, "highest_NQR_line_MHz": 0.692}, "O4": {"Vzz_1e21_V_per_m2": 3.99, "asymmetry": 0.48, "isotope": "17O", "quadrupole_coupling_size_MHz": 2.47, "highest_NQR_line_MHz": 0.711}, "O5": {"Vzz_1e21_V_per_m2": 5.89, "asymmetry": 0.46, "isotope": "17O", "quadrupole_coupling_size_MHz": 3.64, "highest_NQR_line_MHz": 1.05}}}, "ground_state": {"method": "r²SCAN", "program": "dft", "energy_above_hull_meV_per_atom": 0, "magnetic_order": "antiferromagnetic"}, "notes_on_the_results": {"notes": ["The gradients are those of the magnetic state, whose order, uneven filling of the orbitals or slight distortion can give a site a gradient or an asymmetry that the structure's symmetry forbids. Where it makes a site's atoms differ, the largest is given. Vzz runs from +1.48 to +5.03 at O1 and from +3.87 to +5.89 at O5. An NQR line leaves out the hyperfine field of that order, which would split it.", "Where the asymmetry is near 1, Vzz's sign and axis say little.", "The remaining notes are on the crystal's structure and ground state.", "In its magnetic order, a distortion strains the crystal by up to 1.0% and shifts atoms by up to 0.02 Å, which is averaged out in the structure that is given.", "Without a U, the gap in r²SCAN of a compound with moments on an open d shell can be several times too narrow."]}, "run_times": {"this_property": ["r²SCAN single point with electric field gradients (42 atoms, 100 k-points, spin-polarised): 59 s on 16 vCPUs (AMD EPYC)."]}}